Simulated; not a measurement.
{"fragment": "cyclo[C(CH2)CCCCHCH]", "formula": "C7H4", "face": "Ru(10-15)", "about": "Part of a network of reactions for the thermal atomic layer deposition of Ru on itself. The slab was cut from the crystal at rev-vdW-DF2's lattice (a = 2.711, c = 4.276 Å), and is 7.2 Å thick, with its lowest 50% of atoms held. It has narrow (0001) terraces, between steps of both close-packed sorts. In rev-vdW-DF2's tests of this slab with Cl, CO and an adatom, a finer k-mesh than the energies' moved an energy of adsorption by up to 0.01 eV (0.6%), a wider cell (where the site was the same) by 0.01 eV (0.6%), and more held layers by 0.13 eV (7.0%), where the percentages are of those energies' mean size.", "method": "Plane-wave PAW DFT. rev-vdW-DF2 made the structures and vibrations, from starts that learned potentials proposed, and r²SCAN+rVV10, optB88-vdW and RPBE are single points on those structures. optB88-vdW is close kin to rev-vdW-DF2, so their agreement shows little, and RPBE has no dispersion, so it binds large fragments too weakly. A star marks what is adsorbed. Each fragment is alone in its cell on a clean face, where a film that grows is crowded and rough. Energies are electronic, with no zero-point energy unless they say so. The slab is Ru80, with its lowest 40 atoms held, in a cell of 1.35 nm² by 22.5 Å, with a dipole correction. Its k-mesh is 2×2 shifted for structures and 3×3 for energies, which are extrapolated from a Gaussian smearing of 0.2 eV. Each energy had a search for lower electronic states. rev-vdW-DF2's also tested for a magnet, and the other methods have spin only where it found one. Free molecules and solids were relaxed in rev-vdW-DF2 too, in cells and meshes of their own, and each method has one cutoff for them and the slab. Atoms count as bonded within 1.22 times the sum of their covalent radii plus 0.1 Å, and hollows of different stacking aren't told apart. Wavenumbers are with the slab held still, so by the reduced mass the stretch of a bond to one of its atoms is too low, by up to about half where that atom is much the lighter.", "search": "The learned potential PET-MAD relaxed 112 starts, which were made by docking it at random sites. It then tried 96 changes to the lowest. Another learned potential relaxed 144 more starts. DFT relaxed 5 of the proposed structures.", "known_errors": ["Against 9 binding energies of H, O and small molecules on Ru, Rh and Ir, derived from measurements, the mean absolute error was 0.33 eV (29% of the mean size) in rev-vdW-DF2, 0.49 (43%) in r²SCAN+rVV10, 0.33 (29%) in optB88-vdW and 0.29 (25%) in RPBE. In rev-vdW-DF2, all of them were too strong. RPBE's error is mostly that of NH₃ and two alkanes, which it binds too weakly or not at all. In rev-vdW-DF2, 7 differences between them of over 0.2 eV (0.61 on average) were 25% off, and 100% had the right sign. So rev-vdW-DF2 missed our pass mark (0.2 eV and 25%, with differences under 50% off and 85% right in sign). Trends between faces are barely tested. No measured case had a halogen, a precursor or a large ligand, or was on Mo or a compound.", "A random 75 early fragments were searched again, about three times as hard and from another seed. In rev-vdW-DF2 that found a state over 0.1 eV lower (3% of a mean formation energy) in 6 of them, by at most 0.8 eV. The larger ones among them had had about 50 to 65 starts on PET-MAD, where later ones have 112."], "first_starts_that_became_something_else_on_PET-MAD": {"cyclo[C(CH2)CCCCHC]* + H*": 5, "[C]1[C][CH][CH]2[CH2][C]2[C]1*": 1, "cyclo[C(CH2)CCCCCH]* + H*": 1}, "formation_energy_eV": {"reaction": "7 CH4(g) → cyclo[C(CH2)CCCCHCH]* + 12 H2(g)", "rev-vdW-DF2": 6.47, "r²SCAN+rVV10": 7.3, "optB88-vdW": 6.67, "RPBE": 9.04, "range": "2.57 eV, 35% of their mean size (0.83 eV without RPBE)", "signs": "agree"}, "in_rev-vdW-DF2": {"bonded": "C to 1 Ru (×4); C to 2 Ru (×3)", "bonds_to_the_slab_Å": {"C1–Ru(s)": [2.16], "C4–Ru(s)": [2.48], "C5–Ru(s)": [2.14, 2.19], "C6–Ru(s)": [2.11, 2.14], "C7–Ru(s)": [2.06, 2.29], "C8–Ru(s)": [2.26], "C10–Ru(s)": [2.27]}, "own_bonds_Å": {"C1–C4": 1.45, "C4–C5": 1.49, "C5–C6": 1.46, "C6–C7": 1.47, "C7–C8": 1.45, "C4–C10": 1.45, "C8–C10": 1.42}, "bader_charge_e": -1.12, "bader_charges_e": {"C1": -0.18, "C4": -0.07, "C5": -0.27, "C6": -0.29, "C7": -0.29, "C8": -0.1, "C10": -0.1}, "work_function_eV": {"clean": 4.87, "with_it": 4.49}, "d_band_centre_of_the_bonded_atoms_when_clean_eV": -1.43, "largest_move_of_a_slab_atom_Å": 0.16, "wavenumbers_cm-1": "138 183 227 286 320 362 389 400 449 475 559 584 625 631 749 790 860 884 912 925 949 1063 1106 1185 1201 1243 1352 1385 1399 2943 3023 3052 3069", "poses_and_their_eV_above_it_on_the_structures_mesh": [["C to 1 Ru (×4); C to 2 Ru (×3)", 0.0], ["C to 1 Ru (×3); C to 2 Ru (×4)", 0.18], ["C to 1 Ru (×4); C to 3 Ru; C to 2 Ru (×2)", 0.21], ["C to 1 Ru (×2); C to 2 Ru; C to 3 Ru (×2)", 0.27], ["C to 1 Ru (×2); C to 2 Ru (×2); C to 3 Ru", 0.41]], "structure_Å": "C1 0.00 0.00 1.43; H2 0.51 0.39 2.32; H3 -0.95 0.50 1.23; C4 0.00 -1.45 1.31; C5 -1.00 -2.22 0.52; C6 -0.78 -3.65 0.37; C7 0.50 -4.21 0.81; C8 1.20 -3.56 1.90; H9 1.92 -4.09 2.53; C10 1.00 -2.17 2.07; H11 1.57 -1.63 2.82; Ru(s) 1.50 0.20 -0.11; Ru(s) 1.79 -2.53 -0.02; Ru(s) -0.44 -2.72 -1.53; Ru(s) -2.72 -1.66 -0.63; Ru(s) -2.48 -4.36 -0.66; Ru(s) 2.02 -5.24 -0.11"}, "run_times": ["a search for a fragment's poses with the learned potential PET-MAD (91 atoms): 926 s on 16 vCPUs (AMD EPYC).", "relaxations with a learned potential, and not DFT (91 atoms): 25 s on one shared H100.", "rev-vdW-DF2 relaxation of a slab, 6 runs (80 to 91 atoms): 45 to 572 s each on 16 vCPUs (AMD EPYC, Intel Xeon).", "rev-vdW-DF2 single point on a slab, with a search for lower electronic states, 3 runs (80 to 91 atoms): 29 to 648 s each on 16 vCPUs (AMD EPYC, Intel Xeon).", "r²SCAN+rVV10 single point on a slab, with a search for lower electronic states, 2 runs (80 to 91 atoms): 156 to 223 s each on 16 vCPUs (AMD EPYC).", "optB88-vdW single point on a slab, with a search for lower electronic states, 2 runs (80 to 91 atoms): 54 to 56 s each on 16 vCPUs (AMD EPYC).", "RPBE single point on a slab, with a search for lower electronic states, 2 runs (80 to 91 atoms): 37 to 68 s each on 16 vCPUs (AMD EPYC, Intel Xeon).", "rev-vdW-DF2 force constants of an adsorbate by finite differences in the DFT code, 2 runs (91 atoms): 685 to 1,435 s each on 16 vCPUs (AMD EPYC, Intel Xeon)."]}